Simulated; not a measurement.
{"formula": "Ca4GdO(BO3)3", "space_group": "Cm", "property": "orbital make-up of the electronic states", "method": {"name": "r²SCAN, with Löwdin's projections of the states", "program": "our DFT code", "known_error": "In our tests on 61 crystals, our DFT code and VASP agreed within 0.05 eV on a centre and 1 point on a share nine times in ten, but another choice of orbitals often changes a share by 10 to 60% of itself, and typically moves a centre by 0.1 eV, or by 0.3 for an early metal's d and 0.7 for a metal's p."}, "notes": ["Our DFT code projects the states on free atoms' orbitals, made orthogonal by Löwdin's method, and our own script averages over energy, so counts and shares are approximate.", "A shell's centre is the mean energy of the middle 80% of its filled states, over all its element's atoms, and its marks are the means around their 10% and 90% points. Its count includes its share of the bonds, so a formally empty shell has one too.", "What a shell has below the lowest energy that is counted, as in the 2s bands of N, O and F, is left out, so its count can be short.", "r²SCAN puts Gd's filled 4f states about 3 eV too high, and its empty ones too low.", "Energies are from the valence-band top, and states are counted down to −12 eV. A shell may have gaps between its marks, so its centre is a mean and needn't be a level. Weight in a distant band can pull a mark far out, and the centre too.", "The shares of the highest filled and the lowest empty state are means over any states that are degenerate with them. Those within 0.3 eV can differ, since a flatter band nearby can outweigh that state.", "The rest of the states lies in shells that aren't named, such as most elements' outer s, or in no orbital, as between the atoms. Most metals' empty p shells aren't projected on, so their neighbours' counts and shares take in part of that weight.", "The empty d shell of Ca is projected on for the shares, and not for the counts.", "The d shells of Ca and Gd are wide enough to take in part of the neighbours' states, so their weight in the filled states can be too high.", "These states are calculated without spin–orbit coupling, which would split Gd 4f.", "The remaining notes are on the crystal's structure and ground state.", "The gap in r²SCAN is typically 20 to 30% too narrow, by our tests.", "r²SCAN can choose the wrong magnetic order, or give one to a crystal that really has none."], "values": {"filled_shells": {"Gd 5d": {"electrons_per_atom": 1.2, "centre_eV": -2.3, "lower_mark_eV": -4.9, "upper_mark_eV": -0.8}, "Gd 4f": {"electrons_per_atom": 7.1, "centre_eV": -2.12, "lower_mark_eV": -2.3, "upper_mark_eV": -1.4}, "B 2p": {"electrons_per_atom": 1.1, "centre_eV": -4.14, "lower_mark_eV": -4.7, "upper_mark_eV": -3.3}, "O 2p": {"electrons_per_atom": 5.1, "centre_eV": -2.3, "lower_mark_eV": -5.0, "upper_mark_eV": -0.5}}, "shares_within_0.3_eV_of_the_valence_band_top_percent": {"O 2p": 93, "Ca 3d": 3, "Gd 4f": 2, "the rest": 2}, "shares_within_0.3_eV_of_the_conduction_band_bottom_percent": {"Gd 4f": 94, "Gd 5d": 2, "Ca 3d": 1, "O 2p": 1, "the rest": 1}, "shares_of_the_highest_filled_state_percent": {"O 2p": 96, "Ca 3d": 2, "the rest": 1}, "shares_of_the_lowest_empty_state_percent": {"Gd 4f": 61, "Ca 3d": 8, "Gd 5d": 2, "O 2p": 1, "B 2p": 1, "the rest": 28}}, "structure": {"cell": {"a": 8.077, "b": 15.998, "c": 3.552, "beta": 101.28}, "sites": [["Ca", "4b", 0, 0.1127, 0], ["Ca", "4b", 0.1227, 0.3175, 0.3293], ["Gd", "2a", 0.3592, 0, 0.6728], ["B", "2a", 0.7341, 0, 0.3733], ["B", "4b", 0.3093, 0.1944, 0.7549], ["O", "2a", 0.1855, 0, 0.0924], ["O", "2a", 0.5599, 0, 0.2765], ["O", "4b", 0.1521, 0.1718, 0.5572], ["O", "4b", 0.3201, 0.4253, 0.4214], ["O", "4b", 0.3279, 0.269, 0.9502], ["O", "4b", 0.4472, 0.1429, 0.7527]], "relaxed_in": "r²SCAN", "starting_structure": "a measured one from the Crystallography Open Database"}, "ground_state": {"method": "r²SCAN", "program": "our DFT code", "energy_above_hull_meV_per_atom": 0, "magnetic_order": "antiferromagnetic"}, "run_times": {"this_property": ["Our DFT code, r²SCAN single point with density of states, 2 runs (36 atoms, 4×4×4 k-mesh, 504-point k-mesh for the density of states, spin-polarised): 6.0 to 6.1 min each on 16 vCPUs (AMD EPYC).", "Of these, the runs added for the analysis of the shells (methods run: r²SCAN) used 96 vCPU-minutes.", "Of these, the runs added for the analysis of the band edges (methods run: r²SCAN) used 98 vCPU-minutes.", "A calculation may also rest on runs that weren't added for it."]}}